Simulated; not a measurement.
{"title": "HCl breaking the last Si–Si back bond of (*Si)SiH₂(OH), on Si(111), with one H on each top Si atom", "sort": "cleavage of the last back bond", "process": "chemical etching, by neutral molecules or atoms in a vacuum, with no ions, light or solvent", "equation": "(*Si)SiH₂(OH) + HCl(g) → *SiH + SiH₂Cl(OH)(g)", "notation": "A star marks an atom that is bound to the rest of the solid, a dot a dangling bond, and (g) one molecule or atom in the gas.", "surface": "Si(111), with one H on each top Si atom. In place of one H, a further Si atom with H, H and OH was bound to the surface.", "molecules": ["HCl, hydrogen chloride"], "series": [{"series": "A molecule breaks one of a surface atom's bonds (the proton's relay: none; the surface: Si(111), with one H on each top Si atom; the site: 1; the bond: to *Si (a back bond); the atom's end groups: H₂(OH); the atom's bonds to the solid: 1; the added atom: Si)", "what_changes": "the etchant", "here": "HCl"}, {"series": "A molecule breaks one of a surface atom's bonds (the etchant: HCl; the proton's relay: none; the surface: Si(111), with one H on each top Si atom; the site: 1; the bond: to *Si (a back bond); the atom's bonds to the solid: 1; the added atom: Si)", "what_changes": "the atom's end groups", "here": "H₂(OH)"}], "method": {"slab": "The slab was cut from the bulk crystal, with 3 bilayers and an H-capped back. The lowest bilayer and its H are held. For this record DFT relaxed all but the 27 held atoms of the slab's 76 (Si₅₅H₂₀O), in a periodic cell of 11.53 by 11.53 Å at 120° (1.15 nm²) that is 27.5 Å high. The cell's sides and the held atoms' places were set beforehand, with our DFT code, another plane-wave PAW code.", "dft": "Plane-wave PAW DFT in VASP 6.6.1, with a cutoff of 500 eV, a 2×2 mesh of k-points shifted from Γ by 0.5 and 0.5 of a step, Gaussian smearing of 0.01 eV and a dipole correction. Each gas is one molecule in a box, at the same cutoff. The PAW datasets are VASP's Cl_h, H_GW, O_GW_new and Si, whose projectors are applied in real space on slabs. Structures were converged on r²SCAN+rVV10's own forces, to 0.03 eV/Å unless a doubt says otherwise, by our optimiser, in which a learned potential only chooses the next point. Each energy is then a single point from a fresh start, with its total moment held at a whole number. Where a closed shell on a slab had orbitals that polarise easily, or a narrow gap, a start with opposed moments was tried too, and a triplet if that won, if the gap was narrow or, in r²SCAN+rVV10, if one atom had filled and empty levels close together. A molecule with a small gap was tried at other total moments. Other methods began from r²SCAN+rVV10's moments, and on a slab kept an open shell's total. The lowest state is given, and that search can miss a lower one. The values in HSE06-D3(BJ), rev-vdW-DF2 and RPBE are such single points on r²SCAN+rVV10's structures, and not those methods' own minima or saddles. RPBE has no dispersion term, so can put a state that dispersion binds, as it does a large adsorbed molecule, far too high. Short launches in RPBE start each run, seed its spins, and print the charges of r²SCAN+rVV10's orbitals, which they then hold still. Their energies and forces, of which VASP can warn, aren't used. HSE06's exact exchange is on VASP's coarser grid (PRECFOCK = Fast), which by an estimate puts about 1% of such cases off by 0.02 to 0.05 eV, or over 10% of a small value.", "search": "Paths were searched with the potential PET-MAD (PET-MAD-S 1.6, learned from r²SCAN without spin), with D3(BJ) added. From 1 choice of reacting atoms it relaxed 112 poses with the bonds half made, tried to climb from 16 of them to saddles, and drove the bonds from 10 other starts, and found 26 paths, repeats included. 2 of the lowest paths were then tried in DFT. The record gives one that runs downhill from the gas if there is one, and otherwise the lowest, preferring those without side reactions. Each saddle has a negative curvature in DFT, and was followed down on both sides. A lower path, or another reaction altogether, may exist. Any barrier between the gas and the path's start wasn't searched for in DFT. Beside those counts, a second search from 40 new starts, with another learned potential, offered DFT one further path. The lowest product was also sought by a second search, from new starts.", "clusters": "A value “on a cluster” is the slab's in HSE06-D3(BJ), plus the named method's less HSE06-D3(BJ)'s on H13ClOSi5, which is cut from each structure around the reacting atoms, with H on its 9 cut bonds. A gas is its own cluster. Those runs are PySCF's, all-electron and scalar-relativistic (X2C), with density fitting and no counterpoise correction. The functionals are in x2c-TZVPPall with added diffuse functions, and the VV10 and rVV10 terms are evaluated on densities that were converged without them. CCSD(T) is on restricted Hartree–Fock orbitals in x2c-TZVPPall, with a frozen core, and without the empty natural orbitals that MP2 and HSE06 hardly fill. MP2 adds those orbitals and the step to x2c-QZVPPall with diffuse functions, without extrapolating. Whatever the cluster leaves out, such as most of a molecule's binding by dispersion, stays the hybrid's. As a test of the cut, the change from r²SCAN+rVV10 to HSE06-D3(BJ) in the barrier differs by 0.00 eV between cluster and slab, or 0% of that value. In six steps of deposition, ωB97M-V's values on a cluster lay a mean 0.07 eV (6%) from its values on the whole slab in our DFT code, mostly binding more, and 0.19 eV (25%) for one adsorption.", "zero_point_terms": "They are harmonic, from the vibrations of 11 atoms at and around the reacting bonds, with all the others held. DFT's are from central differences of 0.03 Å, which soften the turning of an X–H, so that a free H₂'s or HF's reads up to about 200i cm⁻¹. "}, "known_errors": ["Where 17 saddles from the same search were set against experiments, mostly for small molecules on silicon and metals, r²SCAN+rVV10's energy from the gas was off by 0.38 eV on average (70% of their mean size), and too low in 16. Against seven measured activation energies of eliminations from silanes, halodisilanes and germanes in the gas, r²SCAN+rVV10 with zero-point terms was off by 0.18 eV on average (8%), and missed our mark on the changes between like reactions (0.28 eV off, or about 100% of their mean size). On those molecules ωB97M-V (7%) and CCSD(T) (5%) met our marks. The highest step of one atom's removal didn't predict the measured activation energies of eight whole etches of Si and SiO₂, and missed our mark. Three of those, all by halogens or their atoms, had a stage for which no path to a stable product was found, and the other five were off by 0.8 eV on average (about 80%). These checks, and any counts of repeated searches, are from calculations in our DFT code, another code. The quickest 26 of 28 steps that were searched afresh in both codes had the same sort of outcome, though in one a search found only a part of the path. Their r²SCAN+rVV10 barriers and other energies differed by a mean 0.018 eV (under 2%), and by at most 0.05 eV but for two reaction energies (0.13 and 0.28 eV), whose searches probably found different products. The other 2 weren't compared.", "In a random 44 steps with a whole barrier, a harder search from another seed moved that by a mean 0.04 eV (3%), and lowered no highest saddle by over 0.05 eV, but in two it found only a barrier 0.3 or 0.5 eV (5 or 48%) higher. Of eight with a partial or stray path, it lowered one by 1.05 eV (75% of those barriers' mean). Of 11 with no barrier, it gave a saddle in one. ", "Energies are electronic ones, extrapolated to no smearing, with no zero-point, thermal or entropy terms and no spin–orbit coupling. They hold for this slab and coverage, and the slab's size wasn't varied for this case."], "reacting_bonds": {"mechanism_searched": "The reacting Si atom gains Cl, and the Si atom from which it parts gains H.", "site_and_mechanism": "directly", "bonds_to_form": ["Si72–Cl77", "Si46–H78"], "bonds_to_break": ["Cl77–H78", "Si72–Si46"]}, "outcome": "One saddle was found on the path.", "values": [{"quantity": "barrier", "definition": "The energy of the saddle less that of the adsorbed complex. The path itself starts 0.18 eV above the latter, and no barrier between those two was calculated.", "eV": {"r²SCAN+rVV10": 1.39, "CCSD(T) on a cluster": 1.69, "HSE06-D3(BJ)": 1.51, "rev-vdW-DF2": 1.33, "RPBE": 1.61, "ωB97M-V on a cluster": 1.61}, "agreement": "The slab's 3 methods with dispersion span 0.18 eV, or 13% of r²SCAN+rVV10's value.", "zero_point_term_to_add_eV": {"r²SCAN+rVV10": -0.05}}, {"quantity": "saddle's energy from the gas", "definition": "The energy of the saddle less that of the reactants apart. It's negative where the saddle lies below the gas's level.", "eV": {"r²SCAN+rVV10": 1.07, "CCSD(T) on a cluster": 1.4, "HSE06-D3(BJ)": 1.16, "rev-vdW-DF2": 1.01, "RPBE": 1.56, "ωB97M-V on a cluster": 1.31}, "agreement": "The slab's 3 methods with dispersion agree on the sign, and span 0.15 eV, or 14% of r²SCAN+rVV10's value. RPBE, without dispersion, has the same sign as r²SCAN+rVV10.", "zero_point_term_to_add_eV": {"r²SCAN+rVV10": 0.0}}, {"quantity": "reverse barrier", "definition": "The energy of the saddle less that of the path's end.", "eV": {"r²SCAN+rVV10": 2.11, "CCSD(T) on a cluster": 2.42, "HSE06-D3(BJ)": 2.08, "rev-vdW-DF2": 1.95, "RPBE": 2.41, "ωB97M-V on a cluster": 2.38}, "agreement": "The slab's 3 methods with dispersion span 0.16 eV, or 8% of r²SCAN+rVV10's value.", "zero_point_term_to_add_eV": {"r²SCAN+rVV10": -0.06}}, {"quantity": "adsorption energy", "definition": "The energy of the adsorbed complex less that of the reactants apart. It's negative where the gas binds, before it reacts. Only places near the reacting sites were searched.", "eV": {"r²SCAN+rVV10": -0.32, "CCSD(T) on a cluster": -0.29, "HSE06-D3(BJ)": -0.34, "rev-vdW-DF2": -0.32, "RPBE": -0.05, "ωB97M-V on a cluster": -0.3}, "agreement": "The slab's 3 methods with dispersion agree on the sign, and span 0.02 eV, or 6% of r²SCAN+rVV10's value. RPBE, without dispersion, has the same sign as r²SCAN+rVV10.", "zero_point_term_to_add_eV": {"r²SCAN+rVV10": 0.05}}, {"quantity": "reaction energy", "definition": "The energy of the products apart less that of the reactants apart. It's negative where the step releases energy. The surface after was relaxed from this path's end, and may not be in its lowest form.", "eV": {"r²SCAN+rVV10": -0.8, "CCSD(T) on a cluster": -0.74, "HSE06-D3(BJ)": -0.61, "rev-vdW-DF2": -0.69, "RPBE": -0.98, "ωB97M-V on a cluster": -0.79}, "agreement": "The slab's 3 methods with dispersion agree on the sign, and span 0.19 eV, or 24% of r²SCAN+rVV10's value. RPBE, without dispersion, has the same sign as r²SCAN+rVV10.", "zero_point_term_to_add_eV": {"r²SCAN+rVV10": 0.05}}, {"quantity": "reaction energy before anything leaves", "definition": "The energy of the path's end less that of the reactants apart.", "eV": {"r²SCAN+rVV10": -1.03, "CCSD(T) on a cluster": -1.01, "HSE06-D3(BJ)": -0.92, "rev-vdW-DF2": -0.94, "RPBE": -0.84, "ωB97M-V on a cluster": -1.07}, "agreement": "The slab's 3 methods with dispersion agree on the sign, and span 0.11 eV, or 11% of r²SCAN+rVV10's value. RPBE, without dispersion, has the same sign as r²SCAN+rVV10.", "zero_point_term_to_add_eV": {"r²SCAN+rVV10": 0.06}}, {"quantity": "desorption energy of what leaves", "definition": "The energy of the products apart less that of the path's end. It includes the surface's relaxation afterwards, and no barrier to it was searched for.", "eV": {"r²SCAN+rVV10": 0.23, "CCSD(T) on a cluster": 0.27, "HSE06-D3(BJ)": 0.31, "rev-vdW-DF2": 0.25, "RPBE": -0.13, "ωB97M-V on a cluster": 0.29}, "agreement": "The slab's 3 methods with dispersion agree on the sign, and span 0.08 eV, or 35% of r²SCAN+rVV10's value. RPBE, without dispersion, has the opposite sign to r²SCAN+rVV10.", "zero_point_term_to_add_eV": {"r²SCAN+rVV10": -0.01}}], "rate_constants": {"about": "log₁₀ of rates in s⁻¹ over one saddle at one site, by harmonic transition-state theory. Each takes its method's energies, and r²SCAN+rVV10's quantum vibrations of the atoms that the zero-point terms cover, with those under 50 cm⁻¹ raised to that. The spread is that of the methods with dispersion. It isn't the whole error, since tunnelling, other paths, anharmonic motion and the other atoms' entropy are left out. None is given where a barrier is too low for the theory, or from a molecule that the method binds by under 3kT. They haven't been checked against measurements, and aren't rates of growth or etching.", "tables": [{"of": "From the gas over the saddle. It's for a free site and an ideal gas at 1 Torr, and holds while adsorbed molecules mostly desorb again. None is given where they would mostly fill the site.", "rates": [{"celsius": 25, "log10_per_second": {"r²SCAN+rVV10": -15.9, "CCSD(T) on a cluster": -21.4, "HSE06-D3(BJ)": -17.4, "rev-vdW-DF2": -14.8, "RPBE": -24.2, "ωB97M-V on a cluster": -19.8}, "spread_in_decades": 6.6}, {"celsius": 250, "log10_per_second": {"r²SCAN+rVV10": -8.2, "CCSD(T) on a cluster": -11.3, "HSE06-D3(BJ)": -9.0, "rev-vdW-DF2": -7.5, "RPBE": -12.9, "ωB97M-V on a cluster": -10.4}, "spread_in_decades": 3.8}, {"celsius": 600, "log10_per_second": {"r²SCAN+rVV10": -3.9, "CCSD(T) on a cluster": -5.8, "HSE06-D3(BJ)": -4.4, "rev-vdW-DF2": -3.6, "RPBE": -6.8, "ωB97M-V on a cluster": -5.3}, "spread_in_decades": 2.2}]}, {"of": "From the adsorbed complex over the saddle. The molecule can desorb instead, so this doesn't rank gases by how readily they react.", "rates": [{"celsius": 25, "log10_per_second": {"r²SCAN+rVV10": -11.0, "CCSD(T) on a cluster": -16.1, "HSE06-D3(BJ)": -12.9, "rev-vdW-DF2": -9.9, "RPBE": null, "ωB97M-V on a cluster": -14.7}, "spread_in_decades": 6.2}, {"celsius": 250, "log10_per_second": {"r²SCAN+rVV10": -1.3, "CCSD(T) on a cluster": -4.2, "HSE06-D3(BJ)": -2.4, "rev-vdW-DF2": -0.7, "RPBE": null, "ωB97M-V on a cluster": -3.4}, "spread_in_decades": 3.5}, {"celsius": 600, "log10_per_second": {"r²SCAN+rVV10": 3.8, "CCSD(T) on a cluster": 2.1, "HSE06-D3(BJ)": 3.2, "rev-vdW-DF2": 4.2, "RPBE": null, "ωB97M-V on a cluster": 2.6}, "spread_in_decades": 2.1}]}, {"of": "Backwards from the path's end over the saddle. The molecule can desorb instead, so this doesn't rank gases by how readily they react.", "rates": [{"celsius": 25, "log10_per_second": {"r²SCAN+rVV10": -22.9, "CCSD(T) on a cluster": -28.1, "HSE06-D3(BJ)": -22.4, "rev-vdW-DF2": -20.3, "RPBE": null, "ωB97M-V on a cluster": -27.6}, "spread_in_decades": 7.8}, {"celsius": 250, "log10_per_second": {"r²SCAN+rVV10": -8.0, "CCSD(T) on a cluster": -11.0, "HSE06-D3(BJ)": -7.8, "rev-vdW-DF2": -6.6, "RPBE": null, "ωB97M-V on a cluster": -10.7}, "spread_in_decades": 4.4}, {"celsius": 600, "log10_per_second": {"r²SCAN+rVV10": null, "CCSD(T) on a cluster": -1.9, "HSE06-D3(BJ)": 0.0, "rev-vdW-DF2": 0.8, "RPBE": null, "ωB97M-V on a cluster": -1.7}}]}]}, "notes": ["A separate search over sites and conformers found no product of this equation alone that lies more than 0.05 eV below this path's."], "states": {"about": "All of these are r²SCAN+rVV10's, unless a key names another method. An atom's number is its place in the cell, and a bonded neighbour is any atom within about 1.3 times the sum of the covalent radii, which at a saddle can be a mere contact. Energies count from the surface before the step, with any arriving gas far away. An imaginary wavenumber is from DFT's curvature along a direction that the optimiser's model gave, so its size is roughly a lower limit. Stiff vibrations are the harmonic ones above 1300 cm⁻¹, of the atoms around the reacting bonds alone. A slab's gap and edges are those of the whole thin slab at its k-points, surface states and underside included, so they aren't the material's own. Those points omit Γ, so they can overstate even the slab's gap, and serve only to compare states. Where a molecule has no bound empty level, its LUMO is a state of its box. The dipole is the whole cell's, and is positive where its positive end is on top. Bader's charges are left out where their basins were doubtful, and on a slab with covalent bonds between like atoms, where their signs can mislead. Hirshfeld's are on another scale, and are usually several times smaller. ", "in_order": [{"state": "the surface before the step", "is": "a minimum", "lengths_Å": {"Si72–Si46": 2.35}, "stiff_vibrations_per_cm": [2173, 2221, 3772], "bonded_neighbours_Å": {"Si46": "Si43 2.35, Si37 2.35, Si72 2.35, Si45 2.35", "Si72": "H73 1.48, H74 1.49, O75 1.65, Si46 2.35"}, "hirshfeld_charges_e": {"Si46": -0.01, "Si72": 0.3}, "gap_eV": {"r²SCAN+rVV10": 1.43, "HSE06-D3(BJ)": 1.85}, "band_edges_from_the_vacuum_eV": {"r²SCAN+rVV10": {"highest_filled": -5.25, "lowest_empty": -3.82}, "HSE06-D3(BJ)": {"highest_filled": -5.49, "lowest_empty": -3.64}}, "dipole_e_Å": -0.12}, {"state": "the arriving gas", "is": "a molecule of HCl", "lengths_Å": {"Cl77–H78": 1.28}, "stiff_vibrations_per_cm": [2979], "bonded_neighbours_Å": {"Cl77": "H78 1.28", "H78": "Cl77 1.28"}, "hirshfeld_charges_e": {"Cl77": -0.11, "H78": 0.11}, "homo_lumo_gap_eV": {"r²SCAN+rVV10": 7.79, "HSE06-D3(BJ)": 8.3}}, {"state": "the adsorbed complex", "is": "a minimum off the path, the lowest that was found with the gas whole, which may lie at another site", "energy_eV": -0.32, "lengths_Å": {"Cl77–H78": 1.3, "H78–O75": 1.82, "H78–Si72": 2.94}, "stiff_vibrations_per_cm": [2190, 2230, 2605, 3761], "bonded_neighbours_Å": {"Si72": "H73 1.48, H74 1.49, O75 1.67, Si46 2.34", "O75": "H76 0.96, Si72 1.67", "Cl77": "H78 1.30", "H78": "Cl77 1.30"}, "hirshfeld_charges_e": {"Si72": 0.3, "O75": -0.25, "Cl77": -0.13, "H78": 0.07}, "gap_eV": {"r²SCAN+rVV10": 1.43, "HSE06-D3(BJ)": 1.85}, "dipole_e_Å": -0.25}, {"state": "the path's start", "is": "a minimum", "energy_eV": -0.14, "lengths_Å": {"Si72–Cl77": 4.32, "Si46–H78": 4.75, "Cl77–H78": 1.29, "Si72–Si46": 2.35}}, {"state": "the saddle", "is": "a saddle", "energy_eV": 1.07, "lengths_Å": {"Si72–Cl77": 2.66, "Si46–H78": 1.76, "Cl77–H78": 1.78, "Si72–Si46": 2.68}, "angles_deg": {"H78–Cl77–Si72": 40, "Si46–Si72–Cl77": 82, "Cl77–H78–Si46": 161, "Si72–Si46–H78": 40}, "imaginary_wavenumber_per_cm": 638, "stiff_vibrations_per_cm": [1371, 2266, 2320, 3656], "bonded_neighbours_Å": {"Si46": "H78 1.76, Si45 2.35, Si37 2.35, Si43 2.36, Si72 2.68", "Si72": "H73 1.46, H74 1.47, H78 1.73, O75 1.65, Cl77 2.66, Si46 2.68", "Cl77": "Si72 2.66", "H78": "Si72 1.73, Si46 1.76"}, "hirshfeld_charges_e": {"Si46": 0.06, "Si72": 0.35, "Cl77": -0.2, "H78": -0.02}, "gap_eV": {"r²SCAN+rVV10": 1.43, "HSE06-D3(BJ)": 1.86}, "dipole_e_Å": -0.28}, {"state": "the path's end", "is": "a minimum", "energy_eV": -1.03, "lengths_Å": {"Si72–Cl77": 2.06, "Si46–H78": 1.49, "Cl77–H78": 3.14, "Si72–Si46": 4.48}, "stiff_vibrations_per_cm": [2182, 2239, 2274, 3752], "bonded_neighbours_Å": {"Si46": "H78 1.49, Si43 2.34, Si37 2.34, Si45 2.35", "Si72": "H73 1.47, H74 1.48, O75 1.63, Cl77 2.06", "Cl77": "Si72 2.06", "H78": "Si46 1.49"}, "hirshfeld_charges_e": {"Si46": 0.06, "Si72": 0.4, "Cl77": -0.11, "H78": -0.07}, "gap_eV": {"r²SCAN+rVV10": 1.43, "HSE06-D3(BJ)": 1.85}, "dipole_e_Å": 0.01}, {"state": "the surface after the step", "is": "a minimum", "lengths_Å": {"Si46–H78": 1.49}, "stiff_vibrations_per_cm": [2146], "bonded_neighbours_Å": {"Si46": "H78 1.49, Si37 2.35, Si43 2.35, Si45 2.35", "H78": "Si46 1.49"}, "hirshfeld_charges_e": {"Si46": 0.06, "H78": -0.07}, "gap_eV": {"r²SCAN+rVV10": 1.43, "HSE06-D3(BJ)": 1.85}, "band_edges_from_the_vacuum_eV": {"r²SCAN+rVV10": {"highest_filled": -5.05, "lowest_empty": -3.62}, "HSE06-D3(BJ)": {"highest_filled": -5.3, "lowest_empty": -3.45}}, "dipole_e_Å": 0.0}, {"state": "the leaving gas", "is": "a molecule of SiH₃OCl", "lengths_Å": {"Si72–Cl77": 2.05}, "stiff_vibrations_per_cm": [2238, 2281, 3847], "bonded_neighbours_Å": {"Si72": "H73 1.47, H74 1.48, O75 1.63, Cl77 2.05", "Cl77": "Si72 2.05"}, "hirshfeld_charges_e": {"Si72": 0.4, "Cl77": -0.14}, "homo_lumo_gap_eV": {"r²SCAN+rVV10": 7.29, "HSE06-D3(BJ)": 7.76}}]}, "structures": {"about": "Positions in Å of the reacting groups and the atoms that hold them, with the vacuum along +z. The minima and saddles are r²SCAN+rVV10's. The slab is periodic in its plane, so two bonded atoms may be printed a cell apart.", "the path's start": "Si37 5.76 5.55 13.77; Si43 1.93 5.55 13.77; Si45 3.84 2.23 13.76; Si46 3.84 4.44 14.55; Si72 3.82 4.39 16.90; H73 3.96 5.76 17.45; H74 2.50 3.84 17.32; O75 5.08 3.52 17.50; H76 5.21 2.63 17.16; Cl77 0.31 6.51 18.28; H78 0.20 5.63 17.35", "the saddle": "Si37 5.79 5.55 13.82; Si43 1.90 5.56 13.82; Si45 3.84 2.20 13.80; Si46 3.85 4.43 14.55; Si72 4.41 4.15 17.15; H73 4.90 5.41 17.71; H74 3.57 3.17 17.85; O75 5.81 3.36 16.76; H76 5.76 2.40 16.66; Cl77 2.12 5.48 17.39; H78 3.17 4.81 16.13", "the path's end": "Si37 5.77 5.55 13.77; Si43 1.92 5.55 13.75; Si45 3.84 2.22 13.79; Si46 3.84 4.45 14.53; Si72 4.74 3.54 18.82; H73 4.56 5.00 18.92; H74 5.20 2.94 20.09; O75 5.79 3.29 17.60; H76 5.92 2.40 17.26; Cl77 2.92 2.68 18.41; H78 3.80 4.50 16.02"}, "run_times": ["relaxations with the learned potential PET-MAD and D3(BJ) (76 atoms): 89 s on 8 vCPUs (AMD EPYC).", "search for the step's paths with the learned potential PET-MAD and D3(BJ) (78 atoms): 500 s on 16 vCPUs (Intel Xeon).", "starts for a second search with the learned potential PET-MAD and D3(BJ) (78 atoms): 315 s on 8 vCPUs (AMD EPYC).", "searches for saddles and their ends with a learned potential, and not DFT (78 atoms): 88 s on one shared H100.", "single points on a second search's paths with the learned potential PET-MAD and D3(BJ) (78 atoms): 43 s on 4 vCPUs (AMD EPYC).", "search for the lowest product with the learned potential PET-MAD and D3(BJ) (78 atoms): 130 s on 16 vCPUs (AMD EPYC).", "first guesses at the step's saddles with the learned potential PET-MAD and D3(BJ) (78 atoms): 257 s on 16 vCPUs (AMD EPYC).", "relaxations with a learned potential, and not DFT (72 atoms): 6 s on one shared H100.", "checks of the proposed structures with the learned potential PET-MAD and D3(BJ) (78 atoms): 31 s on 8 vCPUs (AMD EPYC).", "single points of a molecule or a capped cluster in HSE06-D3(BJ), ωB97M-V, r²SCAN+rVV10, in a triple-zeta basis, in PySCF, 7 runs (2 to 20 atoms): 6 to 143 s each on 8 vCPUs (AMD EPYC).", "CCSD(T) of a molecule or a capped cluster in a triple-zeta basis, with MP2 in a quadruple-zeta one, in PySCF, 4 runs (2 to 18 atoms): 8 to 197 s each on 8 vCPUs (AMD EPYC).", "CCSD(T) of a molecule or a capped cluster in a triple-zeta basis, with MP2 in a quadruple-zeta one, in PySCF, 3 runs (20 atoms): 398 to 501 s each on 16 vCPUs (AMD EPYC)."]}